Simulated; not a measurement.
{"formula": "Ga2S3", "space_group": "Imm2", "property": "point defect", "of": {"defect": "F on S's site", "site": ["S", "2a", 0, 0, 0.2434]}, "method": {"name": "DD-RSH-CAM supercell at one k-point, with the atoms held where r²SCAN left them after a search in PBEsol, and corrected for its size", "program": "VASP 6.6.1, with our DFT code for the band gap and the permittivities, and pydefect 0.10.1 for the correction", "known_error": "Seventeen donors' levels were 0.19 eV from measured ones on average, but the six deeper than 0.1 eV were 0.4 off and the worst 1.7."}, "notes": ["The remaining notes are on the crystal's structure and ground state.", "The gap in r²SCAN is typically 20 to 30% too narrow, by our tests."], "caution": "Some of these results are doubtful; see the notes after them.", "values": {"host_band_gap_eV": 3.15, "stable_charges": [1, -1, -3], "transition_levels": [{"charges": "+1/-1", "above_valence_band_eV": 2.07, "below_conduction_band_eV": 1.08}, {"charges": "-1/-3", "above_valence_band_eV": 2.97, "below_conduction_band_eV": 0.18}]}, "structure": {"cell": {"a": 3.677, "b": 11.139, "c": 5.365}, "sites": [["Ga", "4d", 0, 0.1592, 0], ["S", "2a", 0, 0, 0.2434], ["S", "4d", 0, 0.3337, 0.236]], "relaxed_in": "r²SCAN", "starting_structure": "a calculated one from the Alexandria database"}, "ground_state": {"method": "r²SCAN", "program": "our DFT code", "energy_above_hull_meV_per_atom": 0, "magnetic_order": "none"}, "notes_on_the_results": {"notes": ["Charges from +1 to −3 were calculated, in a supercell of 50 atoms whose images lie 11.1 Å apart. There, at one mean-value k-point, away from Γ, VASP relaxed 19 defect structures with PBEsol, and then, with r²SCAN, the best at each charge that the defect held. A relaxation stops, often at its first step in the second functional, once it is predicted to gain under 4 meV more in the first or 8 meV in the second, and that gain is counted. One that runs out of steps may have up to 50 meV left. The size correction (after Kumagai and Oba) uses a static permittivity of 7.8 to 11.1 by axis. Of two sites it is on the one that is lowest at a charge of +1, by 1.12 eV in PBEsol. Its other charges were started only there, and on another site its levels may differ.", "VASP then ran DD-RSH-CAM on six of the defect's structures and on the perfect cell, with the atoms held. Those are the states that were stable in r²SCAN or might become so, and the hybrid hasn't tested any other charge. The valence-band top is the perfect cell's highest level, moved by r²SCAN's step from its k-point to the true top, and the gap of 3.1 eV is DD-RSH-CAM's by our DFT code. DD-RSH-CAM's share of exact exchange falls from 100% at short range to 18% at long range, which is the inverse of the crystal's electronic permittivity, and is half way between at 0.4 Å.", "As the Fermi level rises through the gap, the defect's charge goes from +1 to −1, then −3. (+1/−1) lies 2.07 eV above the valence-band top and 1.08 eV below the conduction-band bottom. It takes more than one electron at once (negative U), and there the charge 0 lies 0.29 eV higher. (−1/−3) lies 2.97 eV above the valence-band top and 0.18 eV below the conduction-band bottom. It takes more than one electron at once (negative U), and there the charge −2 lies 0.14 eV higher.", "Counting from the valence-band top, the study from r²SCAN's energies, in HSE06's gap of 2.6 eV, has (+1/0) at 1.58 eV; (0/−1) at 1.58 eV; (−1/−3) at 2.51 eV. That puts (+1/0) 1.00 eV, (0/−1) 1.00 eV and (−1/−3) 0.08 eV below HSE06's conduction-band bottom. That study's energy at a charge of 0 isn't plain r²SCAN's, whose self-interaction tends to spread a carrier. The trapped electron's energy is taken from its orbital, as calculated in the same structure without that carrier.", "At a charge of +1, it has 2 Ga at 1.94 Å, where S had 2 Ga at 2.20 Å, and lies 0.9 Å off the site. At a charge of −1, it has 1 Ga at 1.84 Å, where S had 2 Ga at 2.20 Å (of which 1 Ga is now 2.90 Å away), and lies 1.1 Å off the site. At a charge of −3, it has 2 Ga at 2.05 to 2.18 Å, where S had 2 Ga at 2.20 Å (of which 1 Ga is now 3.57 Å away), and lies 2.2 Å off the site, and one Ga atom has moved 1.7 Å towards the defect's site.", "With self-interaction taken out, the study in r²SCAN traps an electron 1.00 eV from the conduction-band bottom, at a charge of 0. Methods can differ by half an eV or more on such a carrier, even on one structure.", "That near the conduction-band bottom, and at so high a charge, (−1/−3) may not lie in the gap at all, given the error of the correction for the cell's size.", "At a charge of −3 it has moved so far that it is really an interstitial beside a vacancy. Only the nearest neighbours are listed, so longer bonds may be left out.", "Another form of this crystal is 3 meV per atom lower, so this one may be unstable to a distortion that this supercell can't hold."]}, "run_times": {"this_property": ["Our DFT code, r²SCAN DFPT permittivity and Born charges with their ground state (5 atoms, 128 k-points, further k-points of its own for the field's response): 54 s on 4 vCPUs (AMD EPYC).", "Our DFT code, RPA@r²SCAN dielectric matrix at one q-point with its ground state (5 atoms, 9 k-points, 986 empty bands, 150 eV screening cutoff): 23 s on 16 vCPUs (Intel Xeon).", "Our DFT code, DD-RSH-CAM single point (5 atoms, 72 k-points): 19 s on 16 vCPUs (Intel Xeon).", "Our DFT code, DD-RSH-CAM's screened stand-in single point with band energies (5 atoms, 72 k-points, bands at 2 k-points): 37 s on 16 vCPUs (Intel Xeon).", "Our DFT code, r²SCAN single point (5 atoms, 72 k-points): 5 s on 4 vCPUs (AMD EPYC).", "Our DFT code, HSE06 single point with band energies (5 atoms, 72 k-points, bands at 2 k-points): 21 s on 16 vCPUs (AMD EPYC).", "Our DFT code, r²SCAN single point with band energies (5 atoms, 243 k-points, bands at 4 k-points): 7 s on 4 vCPUs (AMD EPYC).", "Our DFT code, r²SCAN DFPT Γ-point phonons, permittivity and Born charges with their ground state (5 atoms, 128 k-points, further k-points of its own for the field's response): 19 s on 16 vCPUs (AMD EPYC).", "pydefect, finite-size charge corrections, 27 runs: 2 to 3 s each on 4 vCPUs, summing to 67 s.", "Its runs, timed or not, include those on the perfect crystal, and the semilocal search for the defect's structures."]}}